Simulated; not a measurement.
{"formula": "MgVGe", "space_group": "P4/nmm", "property": "altermagnetism and spin splitting", "method": {"name": "r²SCAN", "program": "dft", "known_error": "Its classing of a given order agreed with a second analysis for all 137 antiferromagnets in our tests, so it is as sure as the calculated order and structure."}, "notes": ["In the calculated order, spins are opposed in half of the V–V pairs at 2.75 Å and in all at 3.88 Å. The real crystal's pattern can be another.", "The remaining notes are on the crystal's structure and ground state.", "r²SCAN can give a metal moments that are too large, or that the real one lacks, and can choose the wrong order."], "structure": {"origin_choice": 2, "cell": {"a": 3.884, "c": 6.761}, "sites": [["Mg", "2c", 0.25, 0.25, 0.3415], ["V", "2a", 0.75, 0.25, 0], ["Ge", "2c", 0.25, 0.25, 0.7495]], "relaxed_in": "r²SCAN", "starting_structure": "a calculated one from the Alexandria database"}, "values": {"is_altermagnet": false, "largest_spin_moment_within_a_sphere_μB": 1.11}, "ground_state": {"method": "r²SCAN", "program": "dft", "energy_above_hull_meV_per_atom": 62, "magnetic_order": "antiferromagnetic"}, "notes_on_the_results": {"notes": ["It isn't an altermagnet, since a translation takes one spin's atoms to the other's, which makes the two spins' bands the same at every k-point. None of the orders that were searched is one."]}}